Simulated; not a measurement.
{"formula": "Ru4InSb12", "space_group": "Im-3", "property": "Mössbauer parameters", "of": {"nucleus": "99Ru"}, "method": {"name": "r²SCAN", "program": "dft", "known_error": "In our tests its isomer shifts missed 11 measured ones by 0.06 mm/s on average, of a range of 1.9."}, "notes": ["The parameters are for atoms at rest. Velocities are for the γ ray of 89.4 keV. The coupling is eQVzz, for the excited level's tabulated quadrupole moment Q of +231 mb (Stone, IAEA, INDC(NDS)-0833, 2021).", "The isomer shift is against Ru metal, from the density at the nucleus by a straight line that is fitted to the measured shifts of 11 sites. Four of those are complex ions, which we calculated in salts of our own choice. We haven't compared this nucleus's calculated couplings with measured ones.", "Spin–orbit coupling is left out, which can move the gradients at and beside In and Sb. In our tests it moved some heavy elements' by next to nothing, and Bi's in Bi₂Se₃ by over half."], "structure": {"cell": {"a": 9.362}, "sites": [["Ru", "8c", 0.25, 0.25, 0.25], ["In", "2a", 0, 0, 0], ["Sb", "24g", 0, 0.1573, 0.3408]], "relaxed_in": "r²SCAN", "starting_structure": "a calculated one from the Alexandria database"}, "values": {"sites": {"Ru": {"isomer_shift_mm_per_s": -0.5, "quadrupole_coupling_mm_per_s": 0.41, "Vzz_1e21_V_per_m2": 5.24, "asymmetry": 0, "Vzz_axis": "along ⟨111⟩"}}}, "ground_state": {"method": "r²SCAN", "program": "dft", "energy_above_hull_meV_per_atom": 71, "magnetic_order": "none"}, "notes_on_the_results": {"notes": ["By Löwdin's projections, Ru's d orbitals hold 7.64 electrons, and dxy + dx²−y² − (dxz + dyz)/2 − dz² is −0.02, with z along the axis of Vzz. These counts move charge from anions to cations, so they compare only between sites with like neighbours, and to about 0.03 electron. A positive imbalance makes Vzz more positive, but uneven p orbitals, which aren't counted, often outweigh it."]}, "run_times": {"this_property": ["r²SCAN single point with electric field gradients (17 atoms, 8×8×8 k-mesh): 15 s on 16 vCPUs (Intel Xeon).", "r²SCAN single point with electric field gradients (17 atoms, 6×6×6 k-mesh): 26 s on 4 vCPUs (Intel Xeon).", "r²SCAN single point (17 atoms, 6×6×6 k-mesh): 98 s on 4 vCPUs (Intel Xeon).", "Together these used 12 vCPU-minutes."]}}